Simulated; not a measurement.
{"formula": "C14H4N2O8Pb2", "space_group": "C2/c", "property": "Bader charges", "method": {"name": "r²SCAN+rVV10, with Bader's analysis of the density", "program": "our DFT code", "known_error": "In our tests on over 100 crystals, our DFT code's and VASP's mean charges of an element differed by 0.01 e in the median, and by about 0.3 e at most, in perchlorates, where our DFT code's match a calculation with all the electrons."}, "notes": ["Sites are numbered by element in the order of the structure's list, and are given only where an element's atoms differ by 0.05 e or more.", "A Bader charge is not an oxidation state: in a salt it's usually smaller, and in an alloy it also counts how the atoms share the space.", "Our own script averages the atoms' charges, and gives any maximum of the density on a bond between two like atoms of a non-metal or metalloid to those atoms.", "The values leave out spin–orbit coupling.", "The remaining notes are on the crystal's structure and ground state.", "The gap in r²SCAN+rVV10 is typically 20 to 30% too narrow, by our tests."], "values": {"mean_charges_e": {"Pb": 1.48, "C": 0.66, "O": -1.26, "N": -1.33, "H": 0.14}, "charges_of_unlike_sites_e": {"C1": 0.02, "C2": -0.02, "C3": -0.01, "C4": 0.56, "C5": 1.75, "C6": 0.55, "C7": 1.74}, "mean_basin_volumes_Å3": {"Pb": 24.1, "C": 8.5, "O": 16.1, "N": 12.8, "H": 5.0}}, "structure": {"cell": {"a": 19.3, "b": 5.425, "c": 13.92, "beta": 105.36}, "sites": [["Pb", "8f", 0.2076, 0.1028, 0.3662], ["C", "8f", 0.0276, 0.4542, 0.0439], ["C", "8f", 0.042, 0.4236, 0.6355], ["C", "8f", 0.0691, 0.2463, 0.0378], ["C", "8f", 0.0939, 0.4832, 0.2163], ["C", "8f", 0.1173, 0.3801, 0.814], ["C", "8f", 0.1196, 0.1652, 0.1225], ["C", "8f", 0.1683, 0.0487, 0.6191], ["O", "8f", 0.0933, 0.1658, 0.8161], ["O", "8f", 0.1621, 0.485, 0.8849], ["O", "8f", 0.1658, 0.1453, 0.537], ["O", "8f", 0.2108, 0.1163, 0.7013], ["N", "8f", 0.1303, 0.2785, 0.2101], ["H", "8f", 0.0148, 0.2564, 0.6469], ["H", "8f", 0.0654, 0.1488, 0.9688]], "relaxed_in": "r²SCAN+rVV10", "starting_structure": "a measured one from the Crystallography Open Database"}, "ground_state": {"method": "r²SCAN+rVV10", "program": "our DFT code", "energy_above_hull_meV_per_atom": 177, "magnetic_order": "none"}, "notes_on_the_results": {"notes": ["The basins leave out 3% of the cell, where the density is under 0.001 electrons per bohr³."]}, "run_times": {"this_property": ["Our DFT code, r²SCAN+rVV10 single point with Bader charges (60 atoms, 60 k-points): 46 s on 16 vCPUs (AMD EPYC)."]}}